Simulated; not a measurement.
{"material": "amorphous SiO₂/largely crystalline HfO₂ with an oxide layer of 75% Sr and 25% Zr", "family": "dipole layers between amorphous silica and largely crystalline hafnia", "design": {"dopant": "Sr", "codopant": "Zr", "share": 25}, "added_cations_1e14_per_cm2": {"Sr": 5.44, "Zr": 1.81}, "method": "Learned potentials made this structure. NEP89 quenched the two films, and PET-MAD relaxed them, and then, with every mass set to 25 u, melted the middle of the stack at 5000 K, held it at 3200 K for 4.5 ps, cooled it to 1400 K in 9 ps and then to 100 K, and relaxed it. r²SCAN at 500 eV (PAW, Γ point, dipole correction) then relaxed it for up to 12 steps, towards 0.12 eV/Å. Atoms tagged 0 stayed where the potentials put them, and those tagged 2 moved as one body. The undoped stacks' and crystalline oxides' values were calculated beforehand in the DFT code, with the same PAW files. A threshold shift is the vacuum step of a blank, which is the same stack with a layer of HfO₂, less this stack's.", "check_against_measurements": "This method missed its check: for six elements, differences between mean shifts were 0.32 V off, where 0.25 was allowed and predicting no change gives 0.44. That supports a large change's direction, and not its size. The other quantities are unchecked. Measured with Sr alone, in other stacks: the most negative of five caps of unknown dose (Kirsch et al., Applied Physics Letters, 2008), whose shifts were 0.25 to 0.6 V in size (Sivasubramani et al., VLSI Symposium 2007). No measured shift was compared for Zr.", "limits": "There is no silicon channel, gate metal or fixed charge, and the layer was put at the interface by hand. The potentials have no explicit long-range electrostatics. PET-MAD's energies favour large dipoles more than r²SCAN's do, so it probably exaggerates differences between layers. The slab's free faces can set its gap. The melt's height is fixed by an assumed volume for each oxide, which the added thickness mostly repeats.", "note": "This is one small glass. Its step scatters from glass to glass by 0.6 to 1.2 V, depending on the layer, so only the mean of many is a prediction. A state's shares are as the DFT code divides it among the atoms, and another division would give other shares.", "zero_of_the_shifts": "The blank only adds HfO₂ to HfO₂, which should shift nothing, yet its vacuum step lies 0.26 ± 0.05 V from that of the stack with no layer, for an unknown cause. So the zero of these shifts is unsure by about that much, and those from the blank were mostly more negative than the measured ones.", "threshold_shift_of_all_cells_V": {"mean": -1.057, "standard_error": 0.075, "cells": 128, "mean_from_the_stack_with_no_layer": -0.793}, "r2SCAN": {"vacuum_step_hafnia_less_silica_eV": -0.525, "slab_gap_eV": 4.083, "highest_filled_state_shares": {"O": 0.94, "Si": 0.05, "Hf": 0.0, "Sr": 0.01, "Zr": 0.0}, "lowest_empty_state_shares": {"O": 0.61, "Si": 0.19, "Hf": 0.01, "Sr": 0.14, "Zr": 0.04}, "threshold_shift_V": -1.025, "largest_force_left_eV_per_angstrom": 0.095, "dopants": {"Sr": {"effective_coordination_number": 4.73, "oxygen_bond_angstrom": 2.547, "share_of_its_oxygens_on_Si": 0.48, "share_of_its_oxygens_on_Hf": 0.52}, "Zr": {"effective_coordination_number": 4.84, "oxygen_bond_angstrom": 2.049, "share_of_its_oxygens_on_Si": 0.56, "share_of_its_oxygens_on_Hf": 0.33}}, "Si_O_Si_bridges": 42, "oxygens_on_one_Si": 12, "O_O_bonds": 0}, "structure_from_the_learned_potentials": {"cell_angstrom": [10.5, 10.5, 29.0], "elements": "O O Si O O O O O O O Si O O O Si Si O O Si Si O O Si Si O O Si O Si Si O Si Si Si Si Si O Si Si O Si O Si O O O O O Si O O O O O O Si O O O O O O O Si O O Si O O O O O Hf O O Hf O O O O O Hf Hf Hf O Hf O O O O Hf O O O Hf O O Hf Hf O O O O O O O Hf O O O Hf Hf Hf O O O O O O O O Hf O O O Hf Hf Hf O Hf O Hf O O Hf O O O O Hf Hf Hf O O Sr Sr Zr O O O Sr O Sr O Zr O O O Sr O O Sr", "tags": "010111010010110100001001011111000111000000000101000011110111110111111000211212212211112222212211112211211212211121122121221121121222211211221221111111111111111111", "positions_angstrom": [[8.918, 8.432, 8.262], [5.355, 5.963, 13.606], [9.775, 1.052, 7.029], [6.764, 9.303, 8.946], [4.429, 8.88, 15.089], [2.127, 8.291, 13.349], [4.837, 8.443, 7.86], [2.44, 6.476, 11.014], [6.283, 1.078, 8.476], [0.777, 1.049, 6.441], [6.442, 8.943, 11.954], [5.702, 6.305, 5.432], [4.144, 10.079, 9.541], [4.718, 6.454, 9.792], [7.134, 6.383, 6.304], [10.398, 9.526, 11.238], [3.78, 4.45, 5.177], [2.109, 9.531, 5.316], [1.842, 8.138, 6.158], [5.511, 2.351, 7.831], [1.498, 6.52, 16.341], [2.535, 3.349, 7.131], [4.111, 5.93, 5.828], [9.348, 4.293, 10.324], [6.579, 3.515, 7.608], [9.004, 9.775, 10.49], [0.329, 1.579, 9.846], [4.308, 4.572, 11.568], [4.394, 4.72, 13.205], [8.09, 8.741, 9.624], [4.159, 5.885, 7.452], [8.142, 3.76, 7.33], [2.794, 3.078, 8.7], [0.785, 7.964, 16.331], [3.567, 5.469, 10.418], [0.813, 6.444, 11.136], [8.94, 2.442, 6.729], [2.239, 0.499, 6.014], [9.228, 8.556, 6.672], [8.087, 7.658, 5.902], [5.133, 6.892, 8.295], [8.111, 5.044, 6.305], [3.501, 2.99, 5.866], [4.367, 2.756, 8.899], [4.866, 2.257, 6.356], [8.29, 1.581, 16.479], [2.849, 6.98, 5.509], [8.44, 4.742, 11.529], [3.508, 9.333, 8.19], [3.264, 0.193, 7.296], [6.653, 6.576, 7.846], [2.259, 8.384, 7.727], [7.382, 7.945, 10.923], [2.714, 4.502, 9.46], [4.902, 5.173, 16.686], [1.022, 9.321, 13.898], [0.204, 7.961, 6.214], [0.053, 5.451, 10.118], [10.076, 2.793, 10.555], [4.912, 8.396, 12.124], [10.348, 9.708, 12.832], [10.172, 5.285, 18.263], [8.663, 4.085, 8.841], [5.786, 10.414, 9.544], [6.162, 10.426, 11.149], [7.173, 8.908, 13.366], [1.369, 4.655, 13.305], [1.838, 2.01, 9.382], [2.147, 1.558, 16.688], [9.102, 10.183, 6.42], [2.8, 1.732, 5.084], [9.939, 0.973, 8.649], [10.326, 7.957, 23.49], [3.473, 10.12, 18.21], [10.427, 2.466, 18.117], [6.826, 2.709, 23.492], [1.495, 5.19, 20.302], [1.579, 4.003, 23.864], [3.326, 1.234, 22.102], [5.133, 10.352, 20.243], [10.324, 9.209, 21.906], [3.326, 2.708, 23.49], [5.161, 0.886, 18.47], [10.279, 9.064, 19.721], [4.556, 3.303, 13.924], [8.529, 6.558, 17.748], [8.576, 1.564, 23.916], [3.326, 6.485, 22.104], [6.827, 6.484, 22.104], [8.574, 9.252, 23.864], [8.576, 5.372, 22.391], [8.629, 7.834, 19.543], [10.327, 6.487, 22.1], [1.575, 1.562, 23.914], [1.567, 1.237, 18.66], [1.773, 3.503, 12.288], [1.885, 9.09, 16.608], [10.264, 3.857, 19.727], [3.326, 7.958, 23.491], [5.075, 1.562, 23.916], [1.443, 2.644, 20.109], [8.344, 6.75, 15.855], [10.325, 1.235, 22.104], [5.019, 0.903, 16.427], [6.634, 7.646, 17.877], [5.076, 6.812, 23.916], [5.196, 6.245, 18.26], [6.825, 9.208, 21.907], [10.325, 3.959, 21.91], [8.606, 5.098, 20.352], [6.883, 8.889, 19.745], [8.611, 1.202, 18.398], [6.827, 7.957, 23.491], [1.623, 10.361, 20.22], [7.151, 5.064, 18.15], [5.072, 4.003, 23.865], [8.572, 4.004, 23.866], [1.463, 7.868, 19.844], [6.826, 1.235, 22.104], [5.052, 4.85, 19.981], [8.578, 6.812, 23.916], [5.076, 0.122, 22.391], [6.96, 10.266, 18.224], [3.636, 2.137, 18.953], [3.326, 3.958, 21.906], [3.12, 3.816, 19.85], [7.033, 3.934, 19.807], [1.574, 0.122, 22.389], [5.182, 7.789, 20.022], [5.076, 5.372, 22.392], [5.075, 9.252, 23.864], [8.574, 0.123, 22.391], [6.825, 3.957, 21.908], [3.4, 7.216, 18.375], [3.379, 8.782, 19.772], [1.574, 9.253, 23.862], [10.322, 10.497, 18.291], [8.611, 2.619, 19.879], [3.326, 9.207, 21.907], [10.326, 2.708, 23.492], [1.486, 6.328, 18.46], [1.575, 5.373, 22.392], [1.574, 6.812, 23.916], [8.581, 10.331, 20.257], [8.218, 6.417, 13.28], [3.143, 1.745, 12.183], [3.22, 10.415, 16.062], [0.344, 7.998, 10.913], [0.821, 0.305, 10.781], [0.054, 8.564, 15.002], [6.351, 3.252, 16.174], [2.909, 5.429, 13.686], [0.004, 1.954, 15.566], [10.358, 7.856, 17.696], [3.99, 7.621, 13.668], [6.458, 2.423, 18.556], [0.747, 4.067, 14.65], [2.605, 4.663, 18.175], [2.834, 4.159, 15.964], [0.481, 5.918, 12.668], [1.826, 0.193, 14.316], [6.889, 9.252, 15.815]]}, "structure_after_r2SCAN": {"cell_angstrom": [10.5, 10.5, 29.0], "elements": "O O Si O O O O O O O Si O O O Si Si O O Si Si O O Si Si O O Si O Si Si O Si Si Si Si Si O Si Si O Si O Si O O O O O Si O O O O O O Si O O O O O O O Si O O Si O O O O O Hf O O Hf O O O O O Hf Hf Hf O Hf O O O O Hf O O O Hf O O Hf Hf O O O O O O O Hf O O O Hf Hf Hf O O O O O O O O Hf O O O Hf Hf Hf O Hf O Hf O O Hf O O O O Hf Hf Hf O O Sr Sr Zr O O O Sr O Sr O Zr O O O Sr O O Sr", "tags": "010111010010110100001001011111000111000000000101000011110111110111111000211212212211112222212211112211211212211121122121221121121222211211221221111111111111111111", "positions_angstrom": [[8.918, 8.432, 8.262], [5.31, 5.912, 13.595], [9.775, 1.052, 7.029], [6.766, 9.312, 8.913], [4.422, 8.869, 15.003], [2.116, 8.256, 13.266], [4.837, 8.443, 7.86], [2.42, 6.485, 10.971], [6.283, 1.078, 8.476], [0.777, 1.049, 6.441], [6.428, 8.866, 11.912], [5.702, 6.305, 5.432], [4.144, 10.077, 9.536], [4.714, 6.448, 9.782], [7.134, 6.383, 6.304], [10.379, 9.519, 11.214], [3.78, 4.45, 5.177], [2.109, 9.531, 5.316], [1.842, 8.138, 6.158], [5.511, 2.351, 7.831], [1.462, 6.431, 16.287], [2.535, 3.349, 7.131], [4.111, 5.93, 5.828], [9.349, 4.292, 10.323], [6.579, 3.515, 7.608], [8.978, 9.781, 10.484], [0.329, 1.584, 9.842], [4.284, 4.578, 11.543], [4.334, 4.686, 13.178], [8.078, 8.743, 9.609], [4.159, 5.885, 7.452], [8.142, 3.76, 7.33], [2.794, 3.078, 8.7], [0.756, 7.877, 16.267], [3.552, 5.472, 10.4], [0.797, 6.448, 11.102], [8.94, 2.442, 6.729], [2.239, 0.499, 6.014], [9.228, 8.556, 6.672], [8.087, 7.658, 5.902], [5.133, 6.892, 8.295], [8.111, 5.044, 6.305], [3.501, 2.99, 5.866], [4.367, 2.756, 8.899], [4.866, 2.257, 6.356], [8.25, 1.532, 16.432], [2.849, 6.98, 5.509], [8.457, 4.711, 11.548], [3.508, 9.333, 8.19], [3.264, 0.193, 7.296], [6.653, 6.576, 7.846], [2.259, 8.384, 7.727], [7.378, 7.901, 10.863], [2.699, 4.509, 9.434], [4.886, 5.157, 16.572], [1.008, 9.256, 13.858], [0.204, 7.961, 6.214], [0.033, 5.458, 10.083], [10.076, 2.796, 10.546], [4.901, 8.324, 12.058], [10.325, 9.666, 12.806], [10.167, 5.232, 18.208], [8.663, 4.085, 8.841], [5.789, 10.406, 9.542], [6.178, 10.371, 11.141], [7.168, 8.792, 13.317], [1.331, 4.634, 13.258], [1.83, 2.003, 9.356], [2.093, 1.507, 16.611], [9.102, 10.183, 6.42], [2.8, 1.732, 5.084], [9.939, 0.973, 8.649], [10.296, 7.881, 23.418], [3.448, 10.055, 18.107], [10.388, 2.416, 18.047], [6.795, 2.633, 23.421], [1.47, 5.113, 20.223], [1.548, 3.926, 23.793], [3.295, 1.158, 22.031], [5.093, 10.28, 20.158], [10.294, 9.132, 21.835], [3.295, 2.631, 23.419], [5.131, 0.819, 18.381], [10.253, 9.008, 19.654], [4.451, 3.253, 13.882], [8.499, 6.482, 17.747], [8.546, 1.487, 23.845], [3.295, 6.408, 22.033], [6.796, 6.408, 22.033], [8.544, 9.176, 23.793], [8.546, 5.295, 22.32], [8.601, 7.779, 19.482], [10.296, 6.41, 22.029], [1.544, 1.485, 23.843], [1.526, 1.184, 18.588], [1.751, 3.504, 12.226], [1.859, 9.011, 16.483], [10.233, 3.793, 19.661], [3.296, 7.882, 23.42], [5.045, 1.485, 23.844], [1.415, 2.582, 20.026], [8.304, 6.773, 15.856], [10.295, 1.159, 22.032], [4.964, 0.903, 16.347], [6.585, 7.548, 17.875], [5.046, 6.735, 23.845], [5.122, 6.154, 18.199], [6.794, 9.131, 21.836], [10.294, 3.882, 21.838], [8.568, 5.042, 20.262], [6.828, 8.811, 19.685], [8.562, 1.137, 18.353], [6.797, 7.88, 23.42], [1.601, 10.298, 20.134], [7.125, 4.962, 18.057], [5.041, 3.926, 23.793], [8.542, 3.928, 23.795], [1.437, 7.807, 19.794], [6.796, 1.158, 22.033], [5.032, 4.774, 19.921], [8.548, 6.735, 23.845], [5.045, 0.045, 22.32], [6.916, 10.184, 18.142], [3.609, 2.068, 18.88], [3.295, 3.882, 21.835], [3.101, 3.731, 19.794], [7.005, 3.867, 19.74], [1.544, 0.046, 22.318], [5.131, 7.716, 19.991], [5.045, 5.296, 22.32], [5.044, 9.176, 23.793], [8.544, 0.047, 22.32], [6.795, 3.88, 21.837], [3.376, 7.213, 18.288], [3.353, 8.736, 19.708], [1.543, 9.176, 23.791], [10.287, 10.441, 18.219], [8.582, 2.555, 19.817], [3.295, 9.13, 21.836], [10.295, 2.632, 23.421], [1.483, 6.279, 18.424], [1.544, 5.296, 22.32], [1.544, 6.735, 23.845], [8.541, 10.269, 20.176], [8.271, 6.416, 13.307], [3.029, 1.652, 12.316], [3.195, 10.369, 16.007], [0.326, 7.999, 10.855], [0.804, 0.306, 10.778], [0.026, 8.454, 14.92], [6.332, 3.199, 16.118], [2.855, 5.4, 13.654], [-0.066, 1.917, 15.515], [10.346, 7.803, 17.642], [3.975, 7.577, 13.626], [6.43, 2.34, 18.51], [0.691, 4.028, 14.585], [2.705, 4.673, 18.139], [2.788, 4.112, 15.931], [0.459, 5.914, 12.626], [1.801, 0.147, 14.249], [6.886, 9.077, 15.782]]}, "run_times": ["melt and quench of 2 cells with the learned potential PET-MAD, 64 runs (162 atoms): 3,407 to 6,170 s each on 4 vCPUs (AMD EPYC).", "r²SCAN relaxation, 128 runs (162 atoms): 111 to 1,262 s each on 16 vCPUs (AMD EPYC, Intel Xeon).", "HSE06 single point, 4 runs (162 atoms): 439 to 702 s each on 16 vCPUs (AMD EPYC)."]}